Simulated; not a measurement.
{"formula": "Sr3Ir2As4", "space_group": "C2/m", "property": "optical response and colour of a metal", "method": {"name": "r²SCAN", "program": "dft", "known_error": "In our tests on 21 metals, its reflectance near 633 nm missed the measured one by 4 percentage points in the median, but by 19 to 28 in copper, TiN and AuAl₂, and in an earlier test by 38 in VN."}, "notes": ["The spectrum is that of independent particles, without local fields or spin–orbit coupling. The free electrons' damping isn't calculated, but taken as 0.1 eV. The transitions between bands are smeared by 0.1 eV, and their lifetimes, which would smooth peaks and dips, are left out.", "A reflectance is a flat surface's at normal incidence, and the colour is that of its mirror reflection in daylight. They and ε are means over polarisations. The film is free-standing and has that mean ε, and the sunlight is AM1.5G. The sphere is far smaller than the wavelength, and a value for a range is a mean over photon energy.", "The lowest plasmon is taken as the first energy at which ε₁ rises through zero with an ε₂ under 2, or under 5 if that zero is sharp. The strongest peak of energy loss can lie far higher. Over 8 eV ε₁ often grazes zero, so the plasmon can be many eV wide, and another zero could have counted. Its energy hasn't been tested against measurement."], "values": {"unscreened_plasma_energy_of_free_electrons_eV": 2.72, "least_unscreened_plasma_energy_over_polarisations_eV": 1.46, "polarisation_of_plasmon_and_onset": "in the direction in which the crystal conducts best", "lowest_plasmon_eV": 14.94, "interband_onset_eV": null, "reflectance_percent": {"450 nm": 40, "550 nm": 42, "633 nm": 45, "650 nm": 45}, "permittivity_at_633_nm": {"ε1": -0.36, "ε2": 12}, "interband_ε2": {"0.5 eV": 27, "0.75 eV": 22, "1 eV": 23, "1.25 eV": 17, "1.5 eV": 14, "2 eV": 11, "3 eV": 7.5, "5 eV": 6.9}, "plasmonic_quality_−ε1/ε2_at_633_nm": 0.03, "colour_CIELAB": {"L*": 71, "a*": 3, "b*": 4, "C*": 5}, "sunlight_absorbed_by_an_opaque_piece_percent": 55, "daylight_through_a_10_nm_film_percent": 44, "width_of_hyperbolic_range_eV": 0.0, "absorption_of_a_small_sphere_in_water_um2_per_um3": {"400 to 700 nm": 20, "700 to 1350 nm": 6.8}, "mean_interband_ε2_from_800_to_2500_nm": 20}, "structure": {"cell": {"a": 12.092, "b": 4.351, "c": 8.888, "beta": 113.95}, "sites": [["Sr", "2a", 0, 0, 0], ["Sr", "4i", 0.3802, 0, 0.2897], ["Ir", "4i", 0.3052, 0, 0.6224], ["As", "4i", 0.1071, 0, 0.3933], ["As", "4i", 0.2996, 0, 0.8977]], "relaxed_in": "r²SCAN", "starting_structure": "a calculated one from the Alexandria database"}, "ground_state": {"method": "r²SCAN", "program": "dft", "energy_above_hull_meV_per_atom": 85, "magnetic_order": "none"}, "notes_on_the_results": {"notes": ["The free electrons' plasma energy is 2.72 eV (3.5 along b, 2.8 at 9° from c and 1.5 nearly perpendicular to the bc plane). The plasmon is given for light polarised in the direction in which the crystal conducts best. That polarisation's ε₁ first rises through zero at 0.66 eV, but with an ε₂ of 17 that is too damped to count as a plasmon. The lowest zero that is sharp, or has little loss, is the plasmon at 14.94 eV.", "For light polarised in the direction in which the crystal conducts best, the ε₂ of the transitions between bands is already over 1 at 0.3 eV, the lowest energy that is looked at, so no onset is given. A clear window, in which it stays under 1 just above the plasmon, is looked for only where the plasmon lies under 5 eV.", "At 633 nm, by axis, ε is −12 + 17i at 14° from c, 4.9 + 6.8i at 37° from a and 5.9 + 11i along b. Depending on the polarisation, the reflectance runs from 29 to 68%, a contrast of 38 points by the unrounded values.", "The absorption of a small sphere of it in water has no strong, clear peak between 0.5 and 5 eV, but rises to 51 μm² per μm³ by 5 eV. The sphere's plasmon needs ε₁ near −3.5 and a small ε₂.", "From 0.31 eV to 3.29 eV, ε₁ is negative for one polarisation and positive for another, and that is the widest of several such stretches. But to count as hyperbolic it has to be larger in size than ε₂ in both, and no such range is 0.05 eV wide. Within that stretch it comes nearest at 2.11 eV, where ε is −9.4 + 9.5i at 13° from c and 5.9 + 5.9i at 37° from a."]}, "run_times": {"this_property": ["r²SCAN single point with independent-particle optics (9 atoms, 288 k-points, 149 bands, k·p interpolation between the k-points): 1.9 min on 4 vCPUs (AMD EPYC)."]}}